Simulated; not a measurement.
{"formula": "Nd2BiO2", "space_group": "I4/mmm", "property": "pair of antisites", "of": {"defect": "Bi and Nd on each other's sites", "ends_as": "another defect, in which an exchanged atom lies far from the site that it was given", "charge": 0}, "method": {"name": "r²SCAN supercell, relaxed in a fixed cell", "program": "our DFT code", "known_error": "It wasn't checked against measurement; in our tests larger cells changed it by up to 0.52 eV, and may change it by more where the two atoms aren't neighbours or leave their sites."}, "notes": ["Two nearby atoms of unlike elements, from among Bi and Nd, were exchanged in a supercell of 50 atoms that repeats every 9.4 Å, and all atoms were relaxed in the fixed cell.", "The values leave out spin–orbit coupling.", "The remaining notes are on the crystal's structure and ground state.", "Nd is calculated as trivalent, with its 4f electrons held in the core, so their moment and levels are left out. Its PAW file is pslibrary's, regenerated with an added f projector that was set by agreement with VASP.", "The ground state's values with spin–orbit coupling are our DFT code's without it, plus the changes that VASP finds in r²SCAN, since our DFT code can't add it with our PAW files that hold 4f electrons in the core."], "caution": "Some of these results are doubtful; see the notes after them.", "values": {"energy_to_exchange_two_nearby_atoms_eV": 6.23}, "structure": {"cell": {"a": 4.01, "c": 13.971}, "sites": [["Nd", "4e", 0, 0, 0.3347], ["Bi", "2a", 0, 0, 0], ["O", "4d", 0, 0.5, 0.25]], "relaxed_in": "r²SCAN", "starting_structure": "a calculated one from the Materials Project"}, "ground_state": {"method": "r²SCAN", "program": "our DFT code", "energy_above_hull_meV_per_atom": 0, "magnetic_order_without_4f_moments": "none"}, "notes_on_the_results": {"notes": ["The pair is Bi–Nd (3.66 Å), whose exchange takes 6.23 eV.", "The exchanged Nd ends 1.7 Å and the exchanged Bi ends 1.5 Å from the site that it was given, so the energy is that of what the swap turns into, and not of a plain pair of antisites. The distances that shorten by 0.4 Å or more, to under 3.6 Å, are 1 Bi–Nd from 3.66 to 2.97 Å, 1 Nd–Nd from 4.68 to 3.43 Å, 2 Nd–O from 4.03 to 2.31 Å, 1 Bi–Nd from 3.66 to 3.17 Å, 2 Bi–Nd from 4.01 to 3.37 Å, 1 Bi–Bi from 3.66 to 2.89 Å and 8 more, which may include new bonds. In all, 2 Bi and 1 Nd move by 0.9 to 1.7 Å.", "A learned potential (PET-OMat) gave DFT its first guess, and found no other low minimum by pushing the atoms around this pair, leaving aside any in which it goes back."]}, "run_times": {"this_property": ["The learned potential PET-OMat, relaxations of a supercell with an antisite pair (50 atoms, 1 defect position): 72 s on 16 vCPUs (AMD EPYC).", "Our DFT code, r²SCAN relaxation in a fixed cell, 2 runs (50 atoms, 18 k-points, 8 steps): 1.8 to 1.9 min each on 16 vCPUs (Intel Xeon).", "Our DFT code, r²SCAN single point, 3 runs: from 22 s (5 atoms, 1,440 k-points) to 5.4 min (50 atoms, 144 k-points) on 16 vCPUs (Intel Xeon), summing to 11 min.", "Our DFT code, r²SCAN single point (5 atoms, 180 k-points): 8 s on 4 vCPUs (Intel Xeon).", "Together these used 4.3 vCPU-hours.", "Its runs, timed or not, include those on the perfect crystal."]}}